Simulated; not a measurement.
{"formula": "C11H13N5O4S", "space_group": "P-1", "property": "spin–orbit splittings at the band edges", "method": {"name": "r²SCAN with spin–orbit coupling", "program": "dft", "known_error": "In our tests on 11 semiconductors with no atom heavier than tellurium, r²SCAN's split-off energies were typically 5% under the measured ones (in Carrier and Wei, arXiv:cond-mat/0403409), while its gaps are usually too narrow, and its spin splittings have had only one test against measurement (Sakano et al., arXiv:1205.3005)."}, "notes": ["The bands, and so the gap, were made self-consistent with spin–orbit coupling, with no atom moved.", "The crystal has an inversion, which with time reversal keeps every level twofold, so no band's spins are split.", "Coordinates of k are in the reciprocal axes of the conventional cell.", "The remaining notes are on the crystal's structure and ground state.", "In a crystal of molecules, the gap in r²SCAN+rVV10 was typically 35 to 45% narrower than by G₀W₀ in our tests."], "values": {"r²SCAN_gap_without_the_coupling_eV": 3.21, "r²SCAN_gap_with_the_coupling_eV": 3.21, "valence_top_at": "Γ", "conduction_bottom_at": "zone-boundary point k = (0.5, 0, 0)", "valence_spin_splitting_meV": 0, "valence_spin_splitting_coefficient_α_eV_Å": 0, "conduction_spin_splitting_meV": 0, "conduction_spin_splitting_coefficient_α_eV_Å": 0}, "structure": {"cell": {"a": 8.064, "b": 8.334, "c": 10.539, "alpha": 96.35, "beta": 105.13, "gamma": 108.11}, "sites": [["C", "2i", 0.0154, 0.2741, 0.4879], ["C", "2i", 0.0267, 0.1745, 0.8921], ["C", "2i", 0.0574, 0.9895, 0.1917], ["C", "2i", 0.0715, 0.7543, 0.0416], ["C", "2i", 0.2074, 0.4231, 0.6894], ["C", "2i", 0.2398, 0.08, 0.2121], ["C", "2i", 0.2406, 0.973, 0.5305], ["C", "2i", 0.2546, 0.8444, 0.0628], ["C", "2i", 0.253, 0.5085, 0.5037], ["C", "2i", 0.3023, 0.5967, 0.3071], ["C", "2i", 0.3433, 0.0086, 0.1501], ["H", "2i", 0.0036, 0.6297, 0.973], ["H", "2i", 0.0213, 0.9559, 0.7595], ["H", "2i", 0.1546, 0.0246, 0.4619], ["H", "2i", 0.1712, 0.6147, 0.2708], ["H", "2i", 0.3065, 0.9081, 0.4751], ["H", "2i", 0.3067, 0.2071, 0.2773], ["H", "2i", 0.2927, 0.4694, 0.2615], ["H", "2i", 0.3328, 0.7903, 0.0131], ["H", "2i", 0.3414, 0.0736, 0.6141], ["H", "2i", 0.3849, 0.5477, 0.8725], ["H", "2i", 0.4096, 0.6955, 0.2854], ["H", "2i", 0.3969, 0.9661, 0.8491], ["H", "2i", 0.4154, 0.7924, 0.7553], ["O", "2i", 0.1324, 0.8538, 0.5923], ["O", "2i", 0.3296, 0.1777, 0.8509], ["O", "2i", 0.3481, 0.3838, 0.0483], ["O", "2i", 0.3576, 0.6212, 0.4519], ["N", "2i", 0.0586, 0.2861, 0.6199], ["N", "2i", 0.1067, 0.3793, 0.4224], ["N", "2i", 0.2596, 0.4514, 0.8277], ["N", "2i", 0.3101, 0.5399, 0.6381], ["N", "2i", 0.4769, 0.9012, 0.8285], ["S", "2i", 0.2527, 0.2884, 0.9117]], "relaxed_in": "r²SCAN+rVV10", "starting_structure": "a measured one from the Crystallography Open Database"}, "ground_state": {"method": "r²SCAN+rVV10", "program": "dft", "energy_above_hull_meV_per_atom": 229, "magnetic_order": "none"}, "notes_on_the_results": {"notes": ["Without the coupling, neither edge is a threefold level that lies clear of the other bands, so no split-off energy is given."]}, "run_times": {"this_property": ["r²SCAN single point, 2 runs (68 atoms): 16 s (18 k-points) and 44 s (75 k-points) on 16 vCPUs (Intel Xeon).", "r²SCAN single point with band energies, 2 runs (68 atoms, 18 k-points): 27 s (bands at 30 k-points) and 64 s (bands at 96 k-points) on 16 vCPUs (Intel Xeon).", "r²SCAN+SOC single point with band energies (68 atoms, 18 k-points, with a search for the band edges over many further k-points): 40 s on 16 vCPUs (Intel Xeon).", "Together these used 51 vCPU-minutes."]}}